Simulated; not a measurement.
{"formula": "Ag2PdPt3S8", "space_group": "P2/m", "property": "orbital make-up of the electronic states", "method": {"name": "r²SCAN, with Löwdin's projections of the states", "program": "our DFT code", "known_error": "In our tests on 61 crystals, our DFT code and VASP agreed within 0.05 eV on a centre and 1 point on a share nine times in ten, but another choice of orbitals often changes a share by 10 to 60% of itself, and typically moves a centre by 0.1 eV, or by 0.3 for an early metal's d and 0.7 for a metal's p."}, "notes": ["Our DFT code projects the states on free atoms' orbitals, made orthogonal by Löwdin's method, and our own script averages over energy, so counts and shares are approximate.", "A shell's centre is the mean energy of the middle 80% of its filled states, over all its element's atoms, and its marks are the means around their 10% and 90% points. Its count includes its share of the bonds, so a formally empty shell has one too.", "Energies are from the valence-band top, and states are counted down to −12 eV, or −17 for S 3p. A shell may have gaps between its marks, so its centre is a mean and needn't be a level. Weight in a distant band can pull a mark far out, and the centre too.", "The shares of the highest filled and the lowest empty state are means over any states that are degenerate with them. Those within 0.3 eV can differ, since a flatter band nearby can outweigh that state.", "The rest of the states lies in shells that aren't named, such as most elements' outer s, or in no orbital, as between the atoms. Most metals' empty p shells aren't projected on, so their neighbours' counts and shares take in part of that weight.", "These states are calculated without spin–orbit coupling, which would split Pt 5d.", "The remaining notes are on the crystal's structure and ground state.", "r²SCAN puts Cu's and Ag's filled d levels too high, so such a compound's gap is typically 0.6 to 1.1 eV too narrow, and can close."], "structure": {"cell": {"a": 6.282, "b": 7.164, "c": 6.8, "beta": 117.36}, "sites": [["Ag", "2m", 0.2218, 0, 0.4051], ["Pd", "1b", 0, 0.5, 0], ["Pt", "1h", 0.5, 0.5, 0.5], ["Pt", "2j", 0.5, 0.2548, 0], ["S", "2m", 0.2536, 0, 0.7861], ["S", "2n", 0.2315, 0.5, 0.7943], ["S", "4o", 0.3005, 0.2793, 0.2251]], "relaxed_in": "r²SCAN", "starting_structure": "a calculated one, made by putting other elements into a structure from the Materials Project or the Crystallography Open Database and relaxing it with the learned potential PET-OMat"}, "values": {"filled_shells": {"Ag 4d": {"electrons_per_atom": 9.8, "centre_eV": -3.56, "lower_mark_eV": -5.0, "upper_mark_eV": -1.8}, "Pd 4d": {"electrons_per_atom": 8.6, "centre_eV": -4.08, "lower_mark_eV": -6.2, "upper_mark_eV": -2.1}, "Pt 5d": {"electrons_per_atom": 8.3, "centre_eV": -3.83, "lower_mark_eV": -6.3, "upper_mark_eV": -1.4}, "S 3p": {"electrons_per_atom": 4.5, "centre_eV": -3.75, "lower_mark_eV": -6.5, "upper_mark_eV": -0.8}}, "shares_within_0.3_eV_of_the_valence_band_top_percent": {"S 3p": 65, "Pt 5d": 19, "Ag 4d": 11, "Pd 4d": 2, "the rest": 4}, "shares_within_0.3_eV_of_the_conduction_band_bottom_percent": {"S 3p": 52, "Pd 4d": 26, "Pt 5d": 5, "Ag 4d": 4, "the rest": 12}, "shares_of_the_highest_filled_state_percent": {"S 3p": 65, "Pt 5d": 18, "Ag 4d": 11, "Pd 4d": 3, "the rest": 2}, "shares_of_the_lowest_empty_state_percent": {"S 3p": 44, "Pd 4d": 26, "Pt 5d": 8, "Ag 4d": 5, "the rest": 17}}, "ground_state": {"method": "r²SCAN", "program": "our DFT code", "energy_above_hull_meV_per_atom": 19, "magnetic_order": "none"}, "run_times": {"this_property": ["Our DFT code, r²SCAN single point with density of states (14 atoms, 120 k-points, 720-point k-mesh for the density of states): 36 s on 16 vCPUs (AMD EPYC)."]}}